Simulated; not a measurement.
{"formula": "AcPdTaO6", "space_group": "P-31c", "property": "refractive index and optical absorption", "method": {"name": "r²SCAN by independent particles, moved to HSE06's gap, without excitons, local fields, phonons or spin–orbit coupling", "program": "dft", "known_error": "In our tests on 54 crystals with direct gaps over 1.2 eV, it missed the refractive index measured below the gap by 3% on average, while Abbe numbers were about a quarter too high, and absorption near the edge was often only half the measured."}, "notes": ["If this gap lies between the filled and the empty d levels of Pd, excitations within that shell can absorb light far below it.", "The onsets share the error of HSE06's gap. We have no test on such crystals, and in our tests on nine compounds of Pd, Pt or Ir without moments, none an oxide, fluoride or chloride, HSE06 missed the measured gap by 0.3 eV on average, either way.", "Coordinates of k are in the reciprocal axes of the conventional cell.", "The remaining notes are on the crystal's structure and ground state.", "In our tests on compounds of Rh, Ir, Pd, Pt or Au with oxygen or a halogen, the gap in r²SCAN was typically 30 to 50% narrower than HSE06's, which may itself be too wide."], "caution": "Some of these results are doubtful; see the notes after them.", "values": {"refractive_index_at_long_wavelengths": 2.2, "electronic_permittivity": 4.84, "refractive_index_at_589_nm": 2.3, "refractive_index_at_589_nm_by_polarisation": {"across c": 2.35, "along c": 2.19}, "birefringence_at_long_wavelengths": 0.133, "birefringence_at_589_nm": 0.163, "abbe_number": 16, "onset_of_direct_absorption_at_1_per_μm_eV": 3.51, "onset_above_band_gap_eV": 0.03, "onset_of_direct_absorption_at_10_per_μm_eV": 3.8, "direct_absorption_at_589_nm_per_μm": 0, "efficiency_of_an_ideal_solar_cell_0.5_μm_thick_by_direct_absorption_percent": 1.2}, "structure": {"cell": {"a": 5.264, "c": 10.802}, "sites": [["Pd", "2c", "1/3", "2/3", 0.25], ["Ac", "2b", 0, 0, 0], ["Ta", "2d", "2/3", "1/3", 0.25], ["O", "12i", 0.0022, 0.3752, 0.6468]], "relaxed_in": "r²SCAN", "starting_structure": "a calculated one from the Alexandria database"}, "ground_state": {"method": "r²SCAN", "program": "dft", "energy_above_hull_meV_per_atom": 25, "magnetic_order": "none"}, "notes_on_the_results": {"notes": ["Every transition is moved up by 1.31 eV, which makes the least direct gap 3.50 eV, as in HSE06. The band gap in HSE06 is 3.48 eV, and without phonons nothing is absorbed between the two.", "The transition across r²SCAN's least direct gap, at a point near k = (0.6, −0.3, 0.38), is weak: its Kane energy 2|p|²/m is 0.06 eV, as a mean over polarisations (0.01 across c and 0.17 along c). That is summed over the 2 transitions within about 0.03 eV of the lowest. The first transition at that point whose mean Kane energy is 1 eV or more lies 2.50 eV higher.", "Some polarisation reaches 1 per μm at 3.50 eV, and at 3.58 eV all of them do, a spread of 0.09 eV. By axis, it is first reached at 3.58 eV across c and 3.50 eV along c.", "Up to 10 eV, the mean ε₂, smoothed by 0.1 eV, has peaks of 3.6 at 4.1 eV, 7.5 at 5.1 eV, 4.6 at 6.5 eV and 5.5 at 7.5 eV.", "Spin–orbit coupling, which is left out, narrows the least direct gap by 0.06 eV, and may move the onsets by as much."]}, "run_times": {"this_property": ["HSE06 single point with band energies (18 atoms, 48 k-points, bands at 5 k-points): 30 s on 32 vCPUs (Intel Xeon).", "r²SCAN single point with independent-particle optics, 2 runs (18 atoms, 75 k-points): 26 s (1 k-point for the optics, 71 empty bands) and 8.3 min (100 empty bands, k·p interpolation between the k-points) on 4 vCPUs (Intel Xeon).", "Together these used 51 vCPU-minutes."]}}